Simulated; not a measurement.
{"formula": "Ca6PbO8", "space_group": "Fm-3m", "property": "effective masses", "method": {"name": "r²SCAN without spin–orbit coupling or phonons, as the bare bands' conductivity masses, averaged over each edge's carriers at 300 K", "program": "The DFT code and BoltzTraP2 26.3.1", "known_error": "In our tests against HSE06 with spin–orbit coupling, r²SCAN's mean masses were 8% off for the electrons of 12 semiconductors and 13% off for the holes of nine, which were mostly too light."}, "notes": ["The distance to the next band is the least at one k-point, among the states within 0.1 eV of the edge.", "The remaining notes are on the crystal's structure and ground state.", "The gap in r²SCAN is typically 20 to 30% too narrow, by our tests."], "values": {"electron_mass_mₑ": 0.45, "electron_density_of_states_mass_mₑ": 0.44, "effective_density_of_conduction_states_at_300_K_per_cm3": 7.4e+18, "conduction_bottom_at": "Γ", "distance_to_the_next_conduction_band_eV": 2.35, "hole_mass_mₑ": 2.7, "hole_density_of_states_mass_mₑ": 6.3, "effective_density_of_valence_states_at_300_K_per_cm3": 4e+20, "valence_top_at": "X", "distance_to_the_next_valence_band_eV": 0.0}, "structure": {"cell": {"a": 9.59}, "sites": [["Ca", "24d", 0, 0.25, 0.25], ["Pb", "4a", 0, 0, 0], ["O", "8c", 0.25, 0.25, 0.25], ["O", "24e", 0.2293, 0, 0]], "relaxed_in": "r²SCAN", "starting_structure": "a calculated one from the Alexandria database"}, "ground_state": {"method": "r²SCAN", "program": "dft", "energy_above_hull_meV_per_atom": 25, "magnetic_order": "none"}, "run_times": {"this_property": ["r²SCAN single point with band energies, 2 runs (15 atoms, 4×4×4 k-mesh): 9 s (bands at 16 k-points) and 11 s (bands at 10 k-points) on 4 vCPUs (Intel Xeon).", "r²SCAN single point with band energies, 4 runs (15 atoms, 4×4×4 k-mesh): from 10 s (bands at 93 k-points) to 36 s (bands at 87 k-points) on 16 vCPUs, summing to 76 s.", "BoltzTraP2, band interpolation and Boltzmann transport (15 atoms, 6 bands, 174 irreducible k-points): 7 s on 4 vCPUs (AMD EPYC).", "Together these used 22 vCPU-minutes."]}}